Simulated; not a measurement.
{"formula": "PdU2S4", "space_group": "Fdd2", "property": "surface energy and band edges", "of": {"face": "(1 1 1)", "terminations": ["U, with S at 0.57 Å beneath it as cut", "PdS, with S at 0.19 Å beneath it as cut"]}, "method": {"name": "r²SCAN on a slab", "program": "dft"}, "notes": ["The slab's two sides differ, so its energy and stress are their means, and any pair of numbers is in the order of the terminations.", "The slab is bare and stoichiometric. A learned potential (PET-OMat) chose its cut.", "The values leave out spin–orbit coupling.", "The remaining notes are on the crystal's structure and ground state.", "A partly filled 5f shell has several states in r²SCAN, and a calculation can end in one that is up to 0.1 eV per atom above the lowest, with another gap and another ranking of the magnetic orders.", "The ground state's moments on uranium are the spins alone, without the orbital moments that spin–orbit coupling brings. The real moments on uranium, and their order, may be quite different, or they may vanish.", "r²SCAN puts the filled 5f levels of uranium too high and the empty ones too low, so the real gap may be much wider than r²SCAN's.", "With spin–orbit coupling a gap in r²SCAN is usually too narrow, so it needn't be nearer the real one than the gap without.", "r²SCAN can choose the wrong magnetic order, or give one to a crystal that really has none."], "caution": "Some of these results are doubtful; see the notes after them.", "structure": {"cell": {"a": 10.788, "b": 13.202, "c": 8.473}, "sites": [["Pd", "8a", 0, 0, 0], ["U", "16b", 0.0452, 0.2255, 0.8902], ["S", "16b", 0.0295, 0.1258, 0.6029], ["S", "16b", 0.0828, 0.1388, 0.1846]], "relaxed_in": "r²SCAN", "starting_structure": "a measured one from the Crystallography Open Database", "slab": {"atoms": 42, "thickness_A": 17.8, "surface_cell": {"a": 6.86, "b": 7.84, "gamma": 109.5}}}, "values": {"mean_surface_energy_J_per_m2": null, "ionisation_energy_eV": null, "electron_affinity_eV": null}, "ground_state": {"method": "r²SCAN", "program": "dft", "energy_above_hull_meV_per_atom": 0, "magnetic_order": "ferromagnetic"}, "notes_on_the_results": {"notes": ["As cut, the slab seems to have an electric field inside, from a polar cut or from charge that passes between its sides, and it wasn't relaxed. Another termination of this face needn't have one. Such a field tilts a slab's levels, and makes its energy depend on its thickness. So its figures are unreliable, and none is given as a value.", "The cut breaks 9.9 U–S (2.77 to 2.86 Å) and 2.0 Pd–S (2.57 Å) bonds per nm², besides 5.9 Pd–U (3.16 to 3.41 Å) contacts, for the two new faces together."], "on_the_method": {"known_error": "None applies, since it gives no value."}}, "run_times": {"this_property": ["The learned potential PET-OMat, first guess at the structure, which DFT may not use (14 atoms): 10 s on 4 vCPUs (AMD EPYC).", "The learned potential PET-OMat, screening and relaxations of candidate slabs, 4 runs (at most 96 atoms): from 46 s (1 face) to 3.9 min (13 faces) on 16 vCPUs (Intel Xeon), summing to 7.1 min.", "r²SCAN single point, 19 runs (spin-polarised): from 2.2 min (14 atoms, 120 k-points) to 60 min (84 atoms, 12 k-points, cell with vacuum) on 16 vCPUs (Intel Xeon), summing to 5.4 h.", "r²SCAN single point, 6 runs (spin-polarised): from 26 min (28 atoms, 385 k-points) to 84 min (112 atoms, 24 k-points, cell with vacuum) on 32 vCPUs (Intel Xeon), summing to 5.2 h.", "r²SCAN relaxation in a fixed cell, 7 runs (spin-polarised, cell with vacuum): from 6.3 min (56 atoms, 6 k-points, 9 steps) to 27 min (70 atoms, 8 k-points, 8 steps) on 16 vCPUs, summing to 2.1 h.", "r²SCAN relaxation in a fixed cell, 2 runs (spin-polarised, cell with vacuum): 25 min (84 atoms, 15 k-points, 6 steps) and 58 min (112 atoms, 12 k-points, 13 steps) on 32 vCPUs (Intel Xeon).", "r²SCAN single point with band energies (70 atoms, 42 k-points, bands at 14 k-points, spin-polarised, cell with vacuum): 33 min on 16 vCPUs (Intel Xeon).", "r²SCAN single point with band energies, 2 runs (14 atoms, bands at 1 k-point, spin-polarised): 51 s (3×3×3 k-mesh) and 82 s (75 k-points) on 4 vCPUs (Intel Xeon).", "HSE06 single point with band energies (14 atoms, 3×3×3 k-mesh, bands at 1 k-point, spin-polarised): 20 min on 16 vCPUs (AMD EPYC).", "PBEsol+U single point, 2 runs (14 atoms, 16 k-points, spin-polarised): 28 s to 3.7 min each on 4 vCPUs (AMD EPYC).", "PBEsol+U search for the lowest filling of the orbitals (14 atoms, 16 k-points, spin-polarised, light settings): 5.8 min on 4 vCPUs (AMD EPYC).", "HSE06 single point with band energies, with its SCF unconverged, 2 runs (14 atoms, 3×3×3 k-mesh, bands at 1 k-point, spin-polarised): 2.0 to 3.9 min each on 16 vCPUs (Intel Xeon).", "HSE06 single point, with its SCF unconverged, 2 runs (42 atoms, 6 k-points, spin-polarised, cell with vacuum): 14 to 17 min each on 16 vCPUs (Intel Xeon).", "HSE06 single point, with its SCF unconverged, 4 runs (6 k-points, spin-polarised, cell with vacuum): from 21 min (56 atoms) to 2.1 h (70 atoms) on 32 vCPUs (Intel Xeon), summing to 4.4 h.", "r²SCAN single point, with its SCF unconverged, 2 runs (112 atoms, 10 k-points, spin-polarised, cell with vacuum): 76 min to 2.8 h each on 32 vCPUs (Intel Xeon).", "r²SCAN single point, out of memory (112 atoms, 10 k-points, spin-polarised, cell with vacuum): 2 s on 32 vCPUs (Intel Xeon).", "Together these used 626 vCPU-hours.", "These runs were for 5 cuts of its faces together."]}}